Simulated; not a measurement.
{"formula": "SrAg2PuF8", "space_group": "Pmmm", "property": "magnetic ordering temperature, exchange couplings and magnons", "method": {"name": "r²SCAN+U (U = 1 eV on Pu) fit to collinear orders' energies, with a classical Monte Carlo", "program": "The DFT code and UppASD 6.0.2", "known_error": "Our tests had too few crystals with such spins to give its error."}, "notes": ["These values belong to the calculated collinear order, which may well not be the real one, and another order would have others.", "The Curie–Weiss temperature is much rougher than an ordering temperature, and can have the wrong sign where couplings compete.", "With the same couplings, quantum spins S would have mean-field and Curie–Weiss temperatures (S + 1)/S times as large as these classical ones.", "With a U the couplings and magnons may still be too strong. Classical spins order too low, which can hide that in the temperature.", "The remaining notes are on the crystal's structure and ground state.", "r²SCAN+U can choose the wrong magnetic order, or give one to a crystal that really has none."], "caution": "Some of these results are doubtful; see the notes after them.", "structure": {"cell": {"a": 3.976, "b": 5.8, "c": 8.046}, "sites": [["Ag", "2q", 0, 0, 0.2327], ["Sr", "1f", 0.5, 0.5, 0], ["Pu", "1h", 0.5, 0.5, 0.5], ["F", "2m", 0, 0.2577, 0], ["F", "2n", 0, 0.2859, 0.5], ["F", "4v", 0.5, 0.2763, 0.2779]], "relaxed_in": "r²SCAN+U (U = 1 eV on Pu)", "starting_structure": "a calculated one from the Alexandria database"}, "values": {"neel_temperature_K": null}, "ground_state": {"method": "r²SCAN+U", "program": "dft", "energy_above_hull_meV_per_atom": 26, "magnetic_order": "antiferromagnetic", "kind_of_order_is_decided_in_this_method": false}, "notes_on_the_results": {"notes": ["Because of the f moments of Pu, none of the figures below is given as a value.", "The couplings are from the energies of collinear orders, with the relaxed crystal held. 14 runs were made, in cells of up to 24 atoms. The k-meshes have 48 points. The order's distortion, which is averaged out of the structure, is left out of these runs too. It lowers the calculated order, so the model can understate that order's stability and its ordering temperature.", "They are fitted to E = −Σ J e·e over pairs of unit vectors, so a positive J favours parallel spins. There are 4 couplings, out to 8.0 Å, which take in those of longer bonds. The fit has no separate term for one bond within that reach, at 7.95 Å, so its coupling is either missing or taken in by others. The fit misses the energies by 0.00 meV per spin, where those energies span 0.45 meV per spin. The spins are Pu 4.0 μB, by the orders' net moments. Spin–orbit coupling is left out, and the functional describes the f moments of Pu badly, so what follows may be far from the truth.", "The chief couplings in meV, each with the first atom's number of such neighbours and how their spins lie: Pu–Pu −0.22 (2 at 3.98 Å, opposed), +0.01 (2 at 5.80 Å, opposed), 0.00 (4 at 7.03 Å, parallel), 0.00 (2 at 8.05 Å, parallel).", "All of one atom's couplings add up to: Pu +0.41 meV. In such a sum each counts as positive where it favours this order. In the model, parallel spins lie 0.42 meV per spin above this order, with the structure held.", "Cooled in UppASD, the model ends in another collinear order, 0.03 meV per spin below this order. That gain is 11.6% of the cooled state's energy. In that state the Pu–Pu pairs at 5.80 Å that are opposed in this order have a mean cosine of +1.00, and the Pu–Pu pairs at 7.03 Å that are parallel in this order have a mean cosine of −1.00.", "In a classical Monte Carlo (UppASD) the cooled state orders at 0.53 K, against 1.8 K in mean field. That state isn't the collinear order that was calculated. In one direction its order has next to no stiffness, since its layers or chains are hardly coupled or since couplings cancel, and a lone layer or chain of such spins never quite orders. So the Monte Carlo's figure is only an estimate: the temperature at which the order spreads across the finite sample that was simulated, or across one of its layers. Whether and where the real crystal orders would depend on its anisotropy and on quantum fluctuations, which are left out. The Curie–Weiss temperature is −1.7 K for these classical spins.", "The remaining notes are on the crystal's structure and ground state.", "The ground state's moments on plutonium are the spins alone, without the orbital moments that spin–orbit coupling brings. The real moments on plutonium, and their order, may be quite different, or they may vanish.", "The magnetic order is undecided, since the lowest states are too close to rank with confidence.", "The gap depends on the order: in r²SCAN+U and on the same k-points, another state, with a net moment of 4.0 μB per formula unit, has a gap that is 0.08 eV narrower.", "An order of the f orbitals shifts atoms by up to 0.02 Å, which is averaged out in the structure that is given."]}, "run_times": {"this_property": ["r²SCAN+U single point, 14 runs (24 atoms, 48 k-points, spin-polarised): 22 to 74 s each on 16 vCPUs (Intel Xeon), summing to 10 min.", "UppASD, classical Heisenberg Monte Carlo temperature scan with the model's ground state (2 spins and 10 couplings per cell, supercells of some thousands of spins): 42 s on 16 vCPUs (AMD EPYC).", "Together these used 3.0 vCPU-hours."]}}